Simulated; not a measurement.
{"formula": "GaAlO3", "space_group": "Pna2_1", "property": "point defect", "of": {"defect": "O vacancy", "site": ["O", "4a", 0.1491, 0.8308, 0.8223]}, "method": {"name": "r²SCAN supercell at one k-point, searched from several starting structures in PBEsol, corrected for its size, and set against HSE06's band edges", "program": "VASP 6.6.1, with our DFT code for the band edges and the permittivity, and pydefect 0.10.1 for the correction", "known_error": "Seven anion vacancies' levels were 0.6 eV from measured ones on average; formation energies were 0.5 eV off for Schottky and Frenkel pairs, nearly all in halides, and a like calculation of neutral oxygen vacancies was 0.8 eV off."}, "notes": ["The remaining notes are on the crystal's structure and ground state.", "The gap in r²SCAN is typically 20 to 30% too narrow, by our tests."], "caution": "Some of these results are doubtful; see the notes after them.", "structure": {"cell": {"a": 4.94, "b": 8.513, "c": 9.063}, "sites": [["Ga", "4a", 0.1811, 0.1495, 0], ["Ga", "4a", 0.1848, 0.8421, 0.1862], ["Al", "4a", 0.1787, 0.4659, 0.2016], ["Al", "4a", 0.1888, 0.1576, 0.4093], ["O", "4a", 0.0175, 0.6793, 0.0592], ["O", "4a", 0.0301, 0.3359, 0.0597], ["O", "4a", 0.0372, 0.0126, 0.5605], ["O", "4a", 0.1491, 0.8308, 0.8223], ["O", "4a", 0.1511, 0.5073, 0.7909], ["O", "4a", 0.1685, 0.155, 0.7954]], "relaxed_in": "r²SCAN", "starting_structure": "a calculated one from the Materials Project"}, "values": {"host_band_gap_eV": 5.28, "stable_charges": [2, 1, 0], "further_charges_may_be_stable": true, "transition_levels": [{"charges": "+2/+1", "above_valence_band_eV": 4.07, "below_conduction_band_eV": 1.21}, {"charges": "+1/0", "above_valence_band_eV": 4.19, "below_conduction_band_eV": 1.09}], "formation_energy_with_fermi_level_at_valence_band_top_eV": {"+2": -4.39, "+1": -0.32, "0": 3.88}, "formation_energy_with_fermi_level_in_mid_gap_eV": 0.9, "growth_for_these_energies": {"favours_the_defect": "most", "chemical_potentials_from_elements_at_0_K_eV": {"O": -3.36}, "in_equilibrium_with": ["the phases into which the crystal would decompose, in its place", "solid Ga₂O₃ from the Materials Project", "solid GaO from our own calculations"]}, "opposite_growth": {"chemical_potentials_from_elements_at_0_K_eV": {"O": -1.1}, "in_equilibrium_with": ["the phases into which the crystal would decompose, in its place", "O₂ gas at 1000 K and 1 bar"], "adds_to_formation_energy_eV": 2.26}, "unpaired_electrons": {"+2": 0, "+1": 1, "0": 0}, "capture_of_a_carrier": {"charge_before": 1, "captures": "hole", "zero_phonon_line_eV": 4.07, "relaxation_energy_eV": 1.59, "mean_phonon_energy_meV": 63, "huang_rhys_factor": 25.2, "classical_barrier_to_nonradiative_capture_eV": 0.97, "emission_peak_if_radiative_eV": 2.48, "emission_width_at_300_K_eV": 0.81}}, "ground_state": {"method": "r²SCAN", "program": "our DFT code", "energy_above_hull_meV_per_atom": 30, "magnetic_order": "none"}, "notes_on_the_results": {"notes": ["Charges from +2 to 0 were calculated, in a supercell of 80 atoms whose images lie 9.8 Å apart. There, at one mean-value k-point, away from Γ, VASP relaxed nine defect structures with PBEsol, and then, with r²SCAN, the best at each charge that the defect held. A relaxation stops, often at its first step in the second functional, once it is predicted to gain under 4 meV more in the first or 8 meV in the second, and that gain is counted. One that runs out of steps may have up to 50 meV left. The size correction (after Kumagai and Oba) uses a static permittivity of 13.6 to 15.5 by axis. Of three sites it is on the one that is lowest at a charge of +2, by 0.09 and 0.22 eV in PBEsol. Its other charges were started only there, and on another site its levels may differ. Of the six sites that O has, only three were calculated.", "Aligned by the mean electrostatic potential, HSE06's valence-band top lies 0.87 eV below r²SCAN's, and its conduction-band bottom 0.26 eV above r²SCAN's, whose gap is 4.15 eV with the supercell's settings. Unless it is said below, a deep level stays put while those edges move, so its depth changes by that edge's shift.", "At a charge of +2, its 3 nearest Al (at first 1.80 to 1.85 Å away) move by 0.3 to 0.5 Å outwards. At a charge of +1, with one unpaired electron and 51% of the atoms' spin on three Al and four O, its 3 nearest Al (at first 1.80 to 1.85 Å away) move about 0.2 Å outwards. At a charge of 0, its 3 nearest Al (at first 1.80 to 1.85 Å away) move by up to 0.3 Å inwards.", "These energies put the crystal 30 meV per atom above its competing phases of other formulas, which is within the functional's error, so it is taken as level with them, which narrows the chemical potentials' range or fixes them.", "At a charge of +1 the defect can capture a hole from the valence-band top, which frees 4.07 eV. The atoms then move, by 2.4 amu^½ Å in mass-weighted distance, and give 1.59 eV to phonons, so the emission peaks at 2.48 eV. Of that relaxation, 0.47 eV is the correction for the cell's size, mostly for the ions' polarisation beyond it. The motion and its forces are only those within the cell. By the forces that set off that motion, the phonons' mean energy is 63 meV, and so the Huang–Rhys factor is 25. That makes the band 0.75 eV wide at half its height in the cold, and 0.81 eV at 300 K. The two states' parabolas cross 0.97 eV up, which is the classical barrier to capture without light. Any error in HSE06's gap passes into these energies. Stiff modes rule the phonons' mean energy, so the Huang–Rhys factor is a lower bound. The hole is taken from its band's edge, though by this method it first traps itself in this crystal, by 1.29 eV, which would lower the zero-phonon line by as much. In our tests in GaN, this method's emission peaks were 0.15 to 0.9 eV too low.", "No run was made at a negative charge, since the search stops where PBEsol shows no level of the defect's own for more electrons, so such a state isn't ruled out.", "O₂ is taken as no richer than at 1000 K and 1 bar, and all else is at 0 K. With the Fermi level less than 2.19 eV above the valence-band top its energy is below zero, so it would form until it had pushed the Fermi level back.", "The charge +1 is stable by only 0.06 eV, which is within this method's error, so it may not be stable at all. HSE06 often makes so wide a gap too narrow, by a few tenths of an eV or, in the widest, by over 2 eV, so levels may lie further from one edge or both than is given, and one just inside the true gap may be missed. The edges' error also passes into the formation energies of charged states, and of those with a shallow or localised carrier.", "Another form of this crystal is 3 meV per atom lower, so this one may be unstable to a distortion that this supercell can't hold."]}, "run_times": {"this_property": ["Our DFT code, r²SCAN single point (40 atoms, 24 k-points): 20 s on 4 vCPUs (AMD EPYC).", "Our DFT code, HSE06 single point with band energies (40 atoms, 16 k-points, bands at 1 k-point): 2.2 min on 16 vCPUs (AMD EPYC).", "Our DFT code, r²SCAN single point with band energies (40 atoms, 54 k-points, bands at 4 k-points): 14 s on 16 vCPUs (AMD EPYC).", "Our DFT code, r²SCAN DFPT Γ-point phonons, permittivity and Born charges with their ground state (40 atoms, 24 k-points, further k-points of its own for the field's response): 2.5 min on 16 vCPUs (AMD EPYC).", "pydefect, finite-size charge corrections, 10 runs: 2 to 3 s each on 4 vCPUs (AMD EPYC), summing to 23 s.", "Its runs, timed or not, include those on the perfect crystal, and any on an element, but not those behind its hull of competing phases."]}}